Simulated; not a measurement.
{"formula": "Na2PuSn3Se6", "space_group": "C2/m", "property": "effective masses", "method": {"name": "r²SCAN+rVV10 without spin–orbit coupling or phonons, as the bare bands' conductivity masses, averaged over each edge's carriers at 300 K", "program": "The DFT code and BoltzTraP2 26.3.1", "known_error": "We have no test on magnets or on bands as narrow as its electrons', whose masses depend strongly on the functional, and whose real carriers often hop as small polarons."}, "notes": ["A carrier's mass is the harmonic mean over directions.", "The distance to the next band is the least at one k-point, among the states within 0.1 eV of the edge.", "The moments are held in their order, which a real crystal may have lost at 300 K. Another order, even of nearly the same energy, can halve or double a heavy mass.", "In reality an actinide's 5f bands are much changed by spin–orbit coupling and by correlation, which are left out, so the figures for any edge that is made of them are only a rough guide.", "The remaining notes are on the crystal's structure and ground state.", "A partly filled 5f shell has several states in r²SCAN, and a calculation can end in one that is up to 0.1 eV per atom above the lowest, with another gap and another ranking of the magnetic orders.", "r²SCAN puts the filled 5f levels of plutonium too high and the empty ones too low, so the real gap may be much wider than r²SCAN's.", "The ground state's band edges weren't searched for again with spin–orbit coupling, so its gap with that may be too wide. The ground state's two gaps alone don't show whether spin–orbit coupling has inverted the bands.", "r²SCAN+rVV10 can choose the wrong magnetic order, or give one to a crystal that really has none."], "caution": "Some of these results are doubtful; see the notes after them.", "structure": {"cell": {"a": 7.277, "b": 12.475, "c": 7.359, "beta": 108.55}, "sites": [["Na", "4g", 0, 0.3318, 0], ["Pu", "2a", 0, 0, 0], ["Sn", "2d", 0, 0.5, 0.5], ["Sn", "4h", 0, 0.1635, 0.5], ["Se", "4i", 0.2332, 0, 0.7451], ["Se", "8j", 0.24, 0.1561, 0.2395]], "relaxed_in": "r²SCAN+rVV10", "starting_structure": "a calculated one from the Alexandria database"}, "values": {"electron_mass_mₑ": 4.1, "electron_masses_by_direction_mₑ": {"along b": 2.2, "at 2° from the normal to the bc plane": 4.9, "at 2° from c": 13}, "electron_density_of_states_mass_mₑ": 3.9, "effective_density_of_conduction_states_at_300_K_per_cm3": 1.9e+20, "distance_to_the_next_conduction_band_of_its_spin_eV": 0.18, "hole_mass_mₑ": 0.87, "hole_masses_by_direction_mₑ": {"at 15° from [101]": 0.51, "at 15° from [10−1]": 0.86, "along b": 3.3}, "hole_density_of_states_mass_mₑ": 1.7, "effective_density_of_valence_states_at_300_K_per_cm3": 5.7e+19, "distance_to_the_next_valence_band_of_its_spin_eV": 0.02}, "ground_state": {"method": "r²SCAN+rVV10", "program": "dft", "energy_above_hull_meV_per_atom": 46, "magnetic_order": "antiferromagnetic"}, "notes_on_the_results": {"notes": ["Spin–orbit coupling, which is left out, takes much of r²SCAN+rVV10's gap, so the real masses may be far from these, and even several times lighter.", "HSE06 leaves no gap, so the real crystal may be a semimetal without these band edges.", "The magnetic cell is twice as large as the crystal's primitive cell. That folds the bands, so the next band can be the same one, brought from another wavevector.", "The remaining notes are on the crystal's structure and ground state.", "The ground state's moments on plutonium are the spins alone, without the orbital moments that spin–orbit coupling brings. The real moments on plutonium, and their order, may be quite different, or they may vanish."]}, "run_times": {"this_property": ["r²SCAN+rVV10 single point with band energies, 7 runs (24 atoms, 60 k-points, spin-polarised): from 2.0 min (bands at 1 k-point) to 11 min (bands at 320 k-points) on 16 vCPUs, summing to 41 min.", "BoltzTraP2, band interpolation and Boltzmann transport (24 atoms, 14 bands, 566 irreducible k-points): 29 s on 4 vCPUs (AMD EPYC).", "Together these used 11 vCPU-hours."]}}